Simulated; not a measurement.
{"property": "adsorption energy", "adsorbate": "Si(OEt)4", "adsorbate_name": "tetraethoxysilane", "adsorbate_formula": "C8H20O4Si", "surface": "bare θ-TaN(0001), ending in Ta", "series": ["Adsorption of the compounds SiX4 on bare θ-TaN(0001), ending in Ta, changing the ligands"], "definition": "The energy of the slab with one adsorbate, less those of the relaxed clean slab and the free adsorbate, so that a negative one means binding. It has no zero-point, thermal or spin–orbit term.", "method": "Plane-wave PAW DFT, with a dipole correction and Gaussian smearing of 0.2 eV, extrapolated to none. r²SCAN+rVV10 relaxed the slabs at a cutoff of 570 eV with a shifted 2×2 mesh, and their energies are single points with a shifted 3×3 mesh. rev-vdW-DF2 and vdW-DF2 each relaxed the lowest structure and its references again, with no search of its own (so a looser form may be lower in it) and with the slab scaled to its own lattice, at 510 eV (570 for vdW-DF2). The free adsorbate is in a box, at Γ with 0.01 eV of smearing, relaxed from a conformer that the learned potential OrbMol chose. The DFT code's cutoffs are the middle of a smooth edge, and its single points have its search for lower electronic states. The slab's runs have no spin.", "slab": "The slab was cut from the bulk crystal, with 7 atomic layers, and Ta outermost on both sides. The lowest 3 are held at the bulk's places. Its cell has 48 Ta and 36 N, and one adsorbate on one side, which is 1.12 per nm².", "search": "The learned potential PET-MAD with D3 and another learned potential proposed poses from 240 starts and 48 further moves. DFT took a few steps in 15 trials, and went on to relax 9. The search was for the whole molecule, and didn't look for its reactions, whose products may lie much lower. Starts were put in contact, so a barrier may lie between the gas and a structure here.", "known_errors": "Against 5 measured energies of small molecules on RuO₂, IrO₂ and TiN, r²SCAN+rVV10 failed our check. It missed them by 0.47 eV on average (41% of their mean), mostly binding too strongly. The other methods' errors in the energies were 31% in rev-vdW-DF2, 17% in vdW-DF2 and 36% in RPBE. None of those adsorbates had Si. Against the RPA on its own structures, on Cu, Ru, Mo and TiN, r²SCAN+rVV10 bound molecules more strongly by 0.42 eV on average (44%, in 38 cases), and atoms and radicals by 0.45 eV (12%, in 17). rev-vdW-DF2 did so by 21% and 13%. In 70 random cases, two searches that were at least as thorough as this one differed by over 0.05 eV in five (by up to 1.2 eV, or about 50%), and in a sixth only one of them found a minimum with the molecule whole. So a lower structure is missed in a few per cent or more. In 25 cases, 1.3 to 2 times the area moved the energy by 0.02 eV on average (1%), and 0.19 at most. On ten metallic faces two more held layers moved CO's and O's energies by 0.06 eV on average (2%), and by 0.13 at most.", "notes": ["θ-TaN has the structure of WC, and isn't the usual hexagonal phase, ε. Barrier films are mostly cubic or amorphous.", "The energies here count from a higher, metastable form."], "adsorption_energy_eV": {"r²SCAN+rVV10": -2.95, "rev-vdW-DF2": -2.52, "vdW-DF2": null}, "why_null": {"vdW-DF2": "It didn't keep this form in that functional. It is split into C6H15O3Si (bonded to the surface's Ta) and C2H5O (bonded to the surface's Ta). Within the adsorbate 1 Si–O bond opened."}, "agreement": "The 2 functionals agree on the sign. They span 0.43 eV, or 15% of r²SCAN+rVV10's value.", "lower_product_from_another_start": {"about": "So in r²SCAN+rVV10 the whole adsorbate is at best metastable. The barrier to this wasn't calculated and may be high, and other products may lie lower.", "binding": "It is split into C6H15O3Si (bonded to the surface's Ta) and C2H5O (bonded to the surface's Ta). Within the adsorbate 1 Si–O bond opened.", "energy_from_the_same_zero_eV": {"r²SCAN+rVV10": -5.0, "rev-vdW-DF2": -4.53, "vdW-DF2": -3.63}}, "log10_of_the_desorption_rate_per_s": {"about": "Only an estimate, which takes the binding energy for the barrier. Its prefactor of 1e16 per second is assumed, and could be off by two or three powers of ten. Each 0.1 eV of error in the energy is about another, and r²SCAN+rVV10 mostly binds too strongly, so the true rate is probably higher, and may lie outside the range. A reaction may come first.", "150 °C": {"r²SCAN+rVV10": -19, "range_over_the_functionals": [-19, -14]}, "300 °C": {"r²SCAN+rVV10": -10, "range_over_the_functionals": [-10, -6]}}, "in_r²SCAN+rVV10": {"geometry": {"about": "A bond here is a distance within 0.4 Å of the sum of two covalent radii, or 0.3 Å with H.", "binding": "3 of its O are each bonded to 1 Ta of the surface; 1 of its H is bonded to 1 Ta of the surface.", "bonds_to_the_surface": {"adsorbate O (which had bonds to 1 C and 1 Si) to surface Ta (which had 3 N among its neighbours)": {"ang": [2.1, 2.16, 2.18], "bond_index_ICOBI": [0.47, 0.44, 0.41]}, "adsorbate H (which had bonds to 1 C) to surface Ta (which had 3 N among its neighbours)": {"ang": [2.25], "bond_index_ICOBI": [0.07]}}, "height_of_its_lowest_O_over_the_outermost_Ta_ang": 2.1, "its_most_changed_bonds_free_and_adsorbed_ang": {"Si–O": [[1.625, 1.813], [1.625, 1.806], [1.625, 1.733], [1.625, 1.654]], "C–O": [[1.427, 1.449], [1.427, 1.447], [1.427, 1.434], [1.427, 1.427]], "C–H": [[1.091, 1.111], [1.092, 1.106], [1.091, 1.104], [1.092, 1.096]]}, "largest_move_in_the_slab_but_for_H_ang": {"Ta": 0.14}, "shortest_distance_to_its_periodic_images_ang": 2.7}, "parts_of_the_energy_eV": {"straining_the_slab": 0.34, "straining_the_adsorbate": 4.22, "between_its_periodic_images_without_the_slab": -0.1, "joining_the_two_in_those_shapes": -7.41}, "rVV10's_term_within_the_whole_eV": -1.21, "bader_charges_e": {"net_on_the_adsorbate's_atoms": -1.32, "at_its_closest_bonds_before_and_after": {"adsorbate O (which had bonds to 1 C and 1 Si)": [-1.42, -1.38], "adsorbate H (which had bonds to 1 C)": [0.0, -0.07], "surface Ta (which had 3 N among its neighbours)": [0.79, 1.11]}}, "dipole_of_the_free_adsorbate_debye": 0.01, "work_function_clean_and_covered_eV": [5.23, 3.13], "d_band_centre_of_the_clean_site_from_the_fermi_level_eV": {"Ta": 1.42}, "other_relaxed_structures": [{"binding": "3 of its O are each bonded to 1 Ta of the surface.", "closest_bonds": ["adsorbate O (which had bonds to 1 C and 1 Si) to surface Ta (which had 3 N among its neighbours), 2.16 Å", "adsorbate O (which had bonds to 1 C and 1 Si) to surface Ta (which had 3 N among its neighbours), 2.16 Å"], "energy_from_the_same_zero_eV": -2.91}], "structure": {"about": "In Å, from the slab's nearest atom, with z along the outward normal.", "cell_ang": [[10.15, 0.0, 0.0], [-5.075, 8.79, 0.0], [0.0, 0.0, 33.0]], "adsorbate": ["Si -0.58 -1.56 2.15", "C -0.32 -5.63 2.96", "C 0.11 -4.20 3.05", "O -0.56 -3.38 2.07", "H 0.16 -6.18 2.13", "H -1.40 -5.74 2.90", "H 0.04 -6.17 3.84", "H 1.19 -4.10 2.90", "H -0.14 -3.78 4.03", "C -0.26 2.39 3.15", "C -1.10 1.15 2.96", "O -0.50 0.24 2.03", "H -0.67 2.97 3.99", "H 0.78 2.15 3.35", "H -0.31 3.07 2.28", "H -1.21 0.61 3.90", "H -2.11 1.42 2.60", "C -3.37 -3.07 3.75", "C -3.23 -1.64 3.29", "O -2.31 -1.53 2.17", "H -3.69 -3.71 2.92", "H -2.43 -3.45 4.16", "H -4.13 -3.12 4.54", "H -4.18 -1.25 2.92", "H -2.86 -1.00 4.09", "C 2.36 -1.75 4.33", "C 1.18 -0.83 4.12", "O 0.02 -1.55 3.69", "H 2.65 -2.21 3.38", "H 3.21 -1.18 4.71", "H 2.12 -2.54 5.04", "H 0.91 -0.32 5.06", "H 1.44 -0.06 3.38"], "nearest_atoms_of_the_slab": ["Ta 0.00 0.00 0.00", "Ta -2.62 -1.52 0.03", "Ta 0.01 -3.03 -0.01", "Ta 0.01 -5.95 -0.10", "Ta 0.01 2.92 -0.11", "Ta -2.57 1.44 -0.11", "Ta -2.56 -4.48 -0.09", "Ta 2.54 -4.46 -0.12", "Ta -5.11 -0.07 -0.11", "Ta -5.11 -2.98 -0.11", "Ta 2.54 -1.54 -0.10", "Ta -2.55 -7.37 -0.12", "N -1.71 -0.06 -1.54", "N -1.71 -2.98 -1.53"]}}, "as_the_other_functionals_relaxed_it": {"rev-vdW-DF2": {"lattice_longer_by_percent": 0.3, "bond_from_its_O_to_Ta_ang": 2.12}}, "orbital_levels_from_the_vacuum_eV": {"about": "An empty level within 1.2 eV of the vacuum is left out.", "r²SCAN+rVV10": {"free_adsorbate": {"highest_filled": -6.66}}}, "runs_below": "They are those on the slab with its adsorbate, and any that ran out of memory. The references' had like inputs, and are left out with their warnings. The first steps were stopped after six on purpose, which the DFT code can call a failure.", "run_times": ["run in the DFT code that needed more memory, 3 runs: 47 to 2,026 s each on 8 vCPUs (AMD EPYC, Intel Xeon).", "relaxations with a learned potential, and not DFT (117 atoms): 53 s on one shared H100.", "search for poses with the learned potential PET-MAD-S 1.6.0 and D3 (117 atoms): 1,179 s on 16 vCPUs (Intel Xeon).", "r²SCAN+rVV10 first steps from several poses in the DFT code, 5 runs (117 atoms): 344 to 2,315 s each on 8 vCPUs (AMD EPYC, Intel Xeon).", "r²SCAN+rVV10 relaxation, 9 runs (117 atoms): 960 to 2,514 s each on 8 vCPUs (AMD EPYC, Intel Xeon).", "r²SCAN+rVV10 single point (117 atoms): 833 s on 16 vCPUs (Intel Xeon).", "r²SCAN+rVV10 single point, 2 runs (117 atoms): 954 to 1,019 s each on 8 vCPUs (AMD EPYC, Intel Xeon).", "rev-vdW-DF2 relaxation, 2 runs (117 atoms): 622 to 2,605 s each on 8 vCPUs (Intel Xeon).", "rev-vdW-DF2 single point, 2 runs (117 atoms): 204 to 398 s each on 8 vCPUs (Intel Xeon).", "vdW-DF2 relaxation, 2 runs (117 atoms): 1,059 to 2,149 s each on 8 vCPUs (Intel Xeon).", "vdW-DF2 single point, 2 runs (117 atoms): 227 to 579 s each on 8 vCPUs (Intel Xeon)."]}